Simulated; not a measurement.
{"formula": "Ca2FeIr2", "space_group": "Immm", "property": "magnetocrystalline anisotropy and orbital moments", "method": {"name": "r²SCAN with spin–orbit coupling, in the projected form, by second variation, summed by tetrahedra", "program": "dft", "known_error": "On 20 ferromagnetic metals in our tests, given their measured structures and orders, it had the measured easy direction for 16 and the anisotropy constant within a factor of two for 10, but another order can reverse its sign. r²SCAN has no unique form for spins that can tilt. On 60 random magnets with small cells, in the DFT code but with smearing, older PAW data and coarser k-meshes, the spin–orbit part in its multicollinear form, which we trust less, differed from the projected form's by a median of 21%, and had the other sign for 6. In the projected form, second variation came within 10% of self-consistent runs for 56 of the 58 of those that had both."}, "notes": ["The anisotropy is for 0 K, and includes the dipolar energy. We haven't tested the orbital moments against measurements.", "The remaining notes are on the crystal's structure and ground state.", "r²SCAN puts the magnetic metals Cr, Fe and Co too low in energy beside many of their compounds, so one that has been made can seem unstable, most of all where that element is among its competing phases.", "r²SCAN can give a metal moments that are too large, or that the real one lacks, and can choose the wrong order."], "caution": "Some of these results are doubtful; see the notes after them.", "values": {"anisotropy_constant_MJ_per_m3": 0.42, "anisotropy_energy_meV_per_magnetic_atom": 0.26, "easy_axis": "[−0.27 1 0]", "hard_axis": "[1 0.16 0]", "direction_is_clear_of_the_k_point_error": false, "orbital_moments_μB": {"spins along [−0.27 1 0]": {"Fe": 0.064}, "spins along c": {"Fe": 0.076}}}, "structure": {"cell": {"a": 4.151, "b": 5.33, "c": 9.101}, "sites": [["Ca", "4i", 0, 0, 0.2978], ["Fe", "2b", 0, 0.5, 0.5], ["Ir", "4g", 0, 0.2629, 0]], "relaxed_in": "r²SCAN", "starting_structure": "a calculated one from the Alexandria database"}, "ground_state": {"method": "r²SCAN", "program": "dft", "energy_above_hull_meV_per_atom": 11, "magnetic_order": "antiferromagnetic"}, "notes_on_the_results": {"notes": ["In the calculated order, spins are opposed in all of the Fe–Fe pairs at 4.15 Å and in all at 5.33 Å. The real crystal's pattern can be another.", "Spin–orbit coupling is added to the collinear state by second variation. In r²SCAN the spin moments within atomic spheres are Fe ±2.96 μB.", "The easiest direction comes out as [−0.27 1 0]. Spins along c cost 0.264 meV per magnetic atom more, and along [1 0.16 0], the hardest, 0.942. The barrier between the first two is K = 0.42 MJ/m³, to within about 0.25 from the k-points and how they are summed. K is too near its error, so which direction is easier isn't settled. The order has less symmetry than the crystal, and this is for the domain whose spins are reversed by the shortest step along [1 −1 1] and kept by that along [111].", "In meV per magnetic atom, the energy along c less that along [−0.27 1 0] is made of −0.041 from spin–orbit coupling in second variation with smearing, +0.317 from removing the smearing and −0.013 from the dipolar fields between the atoms (without a sample's shape). Half the change in each element's spin–orbit energy is Ca −0.017, Fe +0.052, Ir +0.557. That splits what two elements cause together equally between them, and would add up to the first part if second order were exact. Here the shares add up to +0.592, which is far from it, so they are at best a rough guide to which element causes the anisotropy.", "Orbital moments are means over a site's atoms, projected on orthogonalised (Löwdin) atomic orbitals, in second variation, and positive where parallel to the atom's spin.", "The elements' parts add up to far more than the first part, as second order isn't enough, so second variation may be far off a self-consistent result.", "The dipolar part is summed over the spin density of the run without spin–orbit coupling. It leaves out each atom's field on itself, taking an atom to be all the points that lie nearest to it. With touching spheres as the atoms, it would be −0.012 meV per magnetic atom, in place of −0.013.", "In its projected form, r²SCAN sees the spin density only along the direction that is being tested, so a tilt of the spins away from that direction has no exchange field.", "By the DFT code's own check, second variation's spin–orbit part may be off even in sign, through terms of higher order in the coupling or too coarse a k-mesh.", "The finest k-mesh has 5,184 points. The directions' energies are summed on it by tetrahedra, which have no smearing but converge more slowly with the k-mesh. The density, the spin and orbital moments and the elements' shares have a Gaussian smearing of 0.1 eV. The PAW data and the cutoff, of 627 eV, are the defaults of the DFT code."]}, "run_times": {"this_property": ["r²SCAN single point (10 atoms, 192 k-points, spin-polarised): 28 s on 8 vCPUs (Intel Xeon).", "NumPy and SciPy, dipolar sum over the spin density: 4 s on 8 vCPUs (Intel Xeon).", "r²SCAN single point with force-theorem magnetic anisotropy, continued from the converged state, 2 runs (10 atoms, 192 k-points, spin-polarised): 5.9 min (1,536-point k-mesh for the non-self-consistent bands) and 20 min (5,184-point k-mesh for the non-self-consistent bands) on 8 vCPUs (Intel Xeon).", "Together these used 3.5 vCPU-hours."]}}